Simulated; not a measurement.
{"formula": "SrHfSi3O9", "space_group": "P-6c2", "property": "point defect", "of": {"defect": "Gd on Sr's site"}, "method": {"name": "HSE06 supercell at one k-point, with the atoms held where r²SCAN left them after a search in PBEsol, and corrected for its size, with the 4f electrons of Gd held in the core, as many as Gd³⁺ has", "program": "VASP 6.6.1, with our DFT code for the band gap and the permittivities, and pydefect 0.10.1 for the correction", "known_error": "This sort of defect wasn't checked systematically, but donors' levels deeper than 0.1 eV were 0.3 eV from measured ones on average, and anion vacancies' 0.5 eV; any level at which the 4f shell of Gd gains or loses an electron is missing, and so is any charge that needs one."}, "notes": ["Charges from +1 to −1 were calculated, in a supercell of 84 atoms whose images lie 10.0 Å apart. There, at one mean-value k-point, away from Γ, VASP relaxed ten defect structures with PBEsol, and then, with r²SCAN, the best at each charge that the defect held. A relaxation stops, often at its first step in the second functional, once it is predicted to gain under 4 meV more in the first or 8 meV in the second, and that gain is counted. One that runs out of steps may have up to 50 meV left. The size correction (after Kumagai and Oba) uses a static permittivity of 8.3.", "VASP then ran HSE06 on three of the defect's structures and on the perfect cell, with the atoms held. Those are the states that were stable in r²SCAN or might become so, and the hybrid hasn't tested any other charge. The valence-band top is the perfect cell's highest level, moved by r²SCAN's step from its k-point to the true top, and the gap of 6.5 eV is HSE06's by our DFT code. These values leave out spin–orbit coupling, which hardly changes the ground state's gap.", "The 4f electrons of Gd are held in the core, so any band edge, level or trapping that they would bring is left out.", "Only the nearest neighbours are listed, so longer bonds may be left out.", "The remaining notes are on the crystal's structure and ground state.", "The gap in r²SCAN is typically 20 to 30% too narrow, by our tests."], "caution": "Some of these results are doubtful; see the notes after them.", "structure": {"cell": {"a": 6.622, "c": 10.036}, "sites": [["Sr", "2a", 0, 0, 0], ["Hf", "2c", "1/3", "2/3", 0], ["Si", "6k", 0.4333, 0.052, 0.25], ["O", "6k", 0.419, 0.2912, 0.25], ["O", "12l", 0.0877, 0.394, 0.1157]], "relaxed_in": "r²SCAN", "starting_structure": "a guess, made by putting other elements into another crystal's structure, and relaxing or resizing it with learned potentials"}, "values": {"host_band_gap_eV": 6.54, "stable_charges": [1, 0], "transition_levels": [{"charges": "+1/0", "above_valence_band_eV": 5.44, "below_conduction_band_eV": 1.1}]}, "ground_state": {"method": "r²SCAN", "program": "our DFT code", "energy_above_hull_meV_per_atom": 2, "magnetic_order": "none"}, "notes_on_the_results": {"notes": ["As the Fermi level rises through the gap, the defect's charge goes from +1 to 0. (+1/0) lies 5.44 eV above the valence-band top and 1.10 eV below the conduction-band bottom. No negative state was found to be stable in the gap (though the crossing (0/−1) lies only 0.40 eV inside the conduction band).", "Counting from the valence-band top, the study from r²SCAN's energies, in the same gap, has (+1/0) at 5.42 eV.", "At a charge of +1, it has 6 O at 2.43 Å, where Sr had 6 O at 2.64 Å. At a charge of 0, with one unpaired electron and 86% of the atoms' spin on one Gd, it has 6 O at 2.53 Å, where Sr had 6 O at 2.64 Å.", "HSE06 often makes so wide a gap too narrow, by a few tenths of an eV or, in the widest, by over 2 eV, so levels may lie further from one edge or both than is given, and one just inside the true gap may be missed."]}, "run_times": {"this_property": ["Our DFT code, r²SCAN single point (28 atoms, 48 k-points): 16 s on 4 vCPUs (Intel Xeon).", "Our DFT code, HSE06 single point with band energies (28 atoms, 18 k-points, bands at 1 k-point): 89 s on 16 vCPUs (Intel Xeon).", "Our DFT code, r²SCAN single point with band energies (28 atoms, 75 k-points, bands at 4 k-points): 23 s on 4 vCPUs (Intel Xeon).", "Our DFT code, r²SCAN DFPT Γ-point phonons, permittivity and Born charges with their ground state (28 atoms, 48 k-points, further k-points of its own for the field's response): 80 s on 16 vCPUs (AMD EPYC).", "pydefect, finite-size charge corrections, 12 runs: 2 to 3 s each on 4 vCPUs, summing to 30 s.", "Its runs, timed or not, include those on the perfect crystal, and the semilocal search for the defect's structures."]}}